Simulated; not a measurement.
{"formula": "Ba2ZnSb2", "space_group": "Ibam", "property": "barrier to an ion's migration", "of": {"ion": "Sb", "charge": -3, "mechanism": "vacancy", "path": "the easiest"}, "method": {"name": "r²SCAN+rVV10 in a supercell, on paths from nudged elastic bands in the learned potential PET-MAD", "program": "The DFT code, with UPET 0.3.1 and ASE 3.30 for the paths", "known_error": "Ions with a charge of over 2, whose supercells err more, weren't tested against measurements, but plain r²SCAN missed 15 measured barriers of other vacancies by 0.12 eV on average."}, "notes": ["The values leave out spin–orbit coupling.", "The remaining notes are on the crystal's structure and ground state.", "Without spin–orbit coupling, a narrow gap in r²SCAN+rVV10 of a compound of Sb, Te, Hg or Tl can be too wide as well as too narrow.", "With spin–orbit coupling a gap in r²SCAN+rVV10 is usually too narrow, so it needn't be nearer the real one than the gap without."], "values": {"barrier_eV": null}, "structure": {"cell": {"a": 7.197, "b": 14.161, "c": 6.966}, "sites": [["Ba", "8j", 0.2038, 0.3632, 0], ["Zn", "4a", 0, 0, 0.25], ["Sb", "8j", 0.2054, 0.1104, 0]], "relaxed_in": "r²SCAN+rVV10", "starting_structure": "a measured one from the Crystallography Open Database"}, "ground_state": {"method": "r²SCAN+rVV10", "program": "dft", "energy_above_hull_meV_per_atom": 0, "magnetic_order": "none"}, "notes_on_the_results": {"notes": ["No barrier is given, since with the charge of Sb as a simple ion, the vacancy's supercell has no gap left, so either that isn't its charge or the supercell is too small.", "The search ran in the learned potential PET-MAD, in a supercell of 80 atoms that repeats every 14.4 Å, with the crystal's lattice held. The vacancy is made by removing Sb³⁻, against a uniform background charge. A real vacancy may take a lower charge than that.", "Energies are counted from the vacancy's lowest form, and the potential's values, in the same supercell, are in brackets. Those values and all of the potential's other figures below come from structures that the potential relaxed and DFT didn't. The hop calculated in r²SCAN+rVV10 is one of 4.57 Å in the ac plane, with its saddle at 0.91 eV (1.69).", "The potential's own energies, on structures that it relaxed and DFT didn't, give 1.69 eV in this supercell. Taken as they stand, DFT's give a path along c at 0.91 eV. That figure fails a check, so it may be far off, and doesn't count as a value.", "In the supercell the potential has 1.69 eV for the saddle that limits its own easiest path, and on the same structures, with no atom moved, a second potential, PET-OMat, has 1.69 eV."]}, "run_times": {"this_property": ["The learned potential PET-MAD, relaxations and nudged elastic bands for a vacancy's hops, then single points of the smaller cell in PET-OMat (79 atoms, at least 9 paths, minima and saddles relaxed again with 319 atoms): 26 min on 16 vCPUs (AMD EPYC).", "The learned potential PET-MAD, finite-difference Hessian to precondition DFT's steps, 2 runs (79 atoms): 92 to 94 s each on 4 vCPUs (AMD EPYC).", "r²SCAN+rVV10 single point, 4 runs (79 atoms, 3 k-points, charged cell): 22 to 48 s each on 16 vCPUs, summing to 2.7 min.", "Together these used 7.8 vCPU-hours."]}}